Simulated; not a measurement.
{"formula": "Ra2CoB6O12", "space_group": "R-3", "property": "refractive index and optical absorption", "method": {"name": "r²SCAN+U by independent particles, moved to HSE06's gap, without excitons, local fields, phonons or spin–orbit coupling", "program": "dft", "known_error": "We have no test on magnets, and in our tests on 54 other crystals with direct gaps over 1.2 eV, it missed the refractive index measured below the gap by 3% on average."}, "notes": ["In a magnet one shift for all transitions is crude, and those within an ion's own shell, which colour many such crystals, are missing.", "The onsets share the error of HSE06's gap. In our tests on 44 magnetic insulators of 3d metals, HSE06 missed the measured gap, mostly an edge of absorption, by 0.7 eV on average, and was usually too wide.", "The remaining notes are on the crystal's structure and ground state.", "Nearly all the compounds of Ra from which the hull is built are copies of like elements' compounds, so a missing competing phase is likelier than usual.", "In our tests on oxides, the gap in r²SCAN with a U missed measured ones by 0.5 eV on average, and was about as often too wide as too narrow.", "r²SCAN+U can choose the wrong magnetic order, or give one to a crystal that really has none."], "caution": "The crystal's structure or ground state is in some doubt; see the notes after the results.", "values": {"refractive_index_at_long_wavelengths": 1.7, "electronic_permittivity": 2.9, "refractive_index_at_589_nm": 1.72, "refractive_index_at_589_nm_by_polarisation": {"across c": 1.74, "along c": 1.66}, "birefringence_at_long_wavelengths": 0.08, "birefringence_at_589_nm": 0.084, "abbe_number": 67, "onset_of_direct_absorption_at_1_per_μm_eV": 6.15, "onset_above_band_gap_eV": 1.14, "onset_of_direct_absorption_at_10_per_μm_eV": 7.51, "direct_absorption_at_589_nm_per_μm": 0, "efficiency_of_an_ideal_solar_cell_0.5_μm_thick_by_direct_absorption_percent": 0.0}, "structure": {"cell": {"a": 7.184, "c": 16.841}, "sites": [["Ra", "6c", 0, 0, 0.2126], ["Co", "3a", 0, 0, 0], ["B", "18f", 0.0582, 0.2222, 0.5896], ["O", "18f", 0.0128, 0.7708, 0.0787], ["O", "18f", 0.0549, 0.2127, 0.41]], "relaxed_in": "r²SCAN+U (U = 2.3 eV on Co)", "starting_structure": "a guess, made by putting other elements into another crystal's structure, with its cell estimated from like compounds, by learned potentials and a fit to DFT's volumes"}, "ground_state": {"method": "r²SCAN+U", "program": "dft", "energy_above_hull_meV_per_atom": 0, "magnetic_order": "ferromagnetic", "kind_of_order_is_decided_in_this_method": false}, "notes_on_the_results": {"notes": ["Every transition is moved up by 1.10 eV, which makes the least direct gap 5.02 eV, as in HSE06. That is also its band gap.", "The transition across r²SCAN+U's least direct gap, at Γ, is forbidden or nearly so: its Kane energy 2|p|²/m is under 0.01 eV. The first transition at that point whose mean Kane energy is 1 eV or more lies 2.32 eV higher.", "Direct absorption that is under 1 per μm, but can still matter in a thick piece, begins at the least direct gap of 5.02 eV.", "Some polarisation reaches 1 per μm at 6.14 eV, and at 6.33 eV all of them do, a spread of 0.20 eV.", "Up to 12 eV, the mean ε₂, smoothed by 0.1 eV, has peaks of 3.2 at 10.1 eV and 3.1 at 11.6 eV.", "The remaining notes are on the crystal's structure and ground state.", "The magnetic order is undecided, since the lowest states are too close to rank with confidence.", "The gap depends on the order: in r²SCAN+U and on the same k-points, another state, with opposed spins and no net moment, has a gap that is 0.05 eV wider."]}, "run_times": {"this_property": ["HSE06 single point with band energies (21 atoms, 3×3×3 k-mesh, bands at 8 k-points, spin-polarised): 64 s on 32 vCPUs (Intel Xeon).", "r²SCAN+U single point with independent-particle optics, 2 runs (21 atoms, 180 k-points, spin-polarised): 3.4 min (1 k-point for the optics, 50 empty bands) and 32 min (73 empty bands, k·p interpolation between the k-points) on 16 vCPUs (Intel Xeon).", "Together these used 10 vCPU-hours."]}}